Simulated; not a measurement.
{"formula": "FeAsTe", "space_group": "P2_1", "property": "spin–orbit splittings at the band edges", "method": {"name": "r²SCAN with spin–orbit coupling", "program": "dft", "known_error": "In our tests on 11 semiconductors with no atom heavier than tellurium, r²SCAN's split-off energies were typically 5% under the measured ones (in Carrier and Wei, arXiv:cond-mat/0403409), while its gaps are usually too narrow, and its spin splittings have had only one test against measurement (Sakano et al., arXiv:1205.3005)."}, "notes": ["The bands, and so the gap, were made self-consistent with spin–orbit coupling, with no atom moved.", "Coordinates of k are in the reciprocal axes of the conventional cell."], "caution": "The crystal's structure or ground state is in some doubt; see the notes after the results.", "structure": {"cell": {"a": 6.184, "b": 6.108, "c": 6.241, "beta": 113.7}, "sites": [["Fe", "2a", 0.2188, 0, 0.4703], ["Fe", "2a", 0.2324, 0.5022, 0.953], ["As", "2a", 0.1463, 0.6516, 0.5842], ["As", "2a", 0.3545, 0.1451, 0.871], ["Te", "2a", 0.1577, 0.871, 0.0768], ["Te", "2a", 0.3511, 0.3747, 0.3798]], "relaxed_in": "r²SCAN", "starting_structure": "a calculated one from the Alexandria database"}, "values": {"r²SCAN_gap_without_the_coupling_eV": 0.7, "r²SCAN_gap_with_the_coupling_eV": 0.65, "valence_top_at": "near k = (0.57, 0, −0.31)", "conduction_bottom_at": "near k = (0.06, 0, 0.06)", "valence_spin_splitting_meV": 86, "conduction_spin_splitting_meV": 5, "conduction_spin_splitting_coefficient_α_eV_Å": "under 0.05"}, "ground_state": {"method": "r²SCAN", "program": "dft", "energy_above_hull_meV_per_atom": 78, "magnetic_order": "none"}, "notes_on_the_results": {"notes": ["Without the coupling, neither edge is a threefold level that lies clear of the other bands, so no split-off energy is given.", "Spins at the valence edge: the band's two branches lie 86 meV apart, with their spins roughly along [1 0 0]. The edge is a valley away from the k-points at which time reversal makes them meet, so it has no linear coefficient. Of such points the band comes nearest to the edge at the zone-boundary point k = (0.5, 0, 0), 37 meV lower, near which its branches part by 2αk, with α of 0.05 eV Å roughly along [1 0 3] and next to nothing across it.", "Spins at the conduction edge: the band's two branches lie 5.4 meV apart. The edge lies 0.103 Å⁻¹ from Γ, where time reversal makes them meet, and 5.1 meV lower than the band there. Near Γ they have no splitting that is linear in k, or one with a coefficient under 0.05 eV Å. The fit gives about 0.029, which is too small to be resolved here.", "The remaining notes are on the crystal's structure and ground state.", "The crystal lies 78 meV per atom above another structure of this formula, one from the Materials Project in space group P2_1/c.", "Without spin–orbit coupling, a narrow gap in r²SCAN of a compound of Sb, Te, Hg or Tl can be too wide as well as too narrow."]}, "run_times": {"this_property": ["r²SCAN+SOC single point with band energies (12 atoms, 72 k-points, with a search for the band edges over many further k-points): 74 s on 16 vCPUs (AMD EPYC)."]}}